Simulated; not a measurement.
{"formula": "Ti3CAs", "space_group": "Cmcm", "property": "orbital make-up of the electronic states", "method": {"name": "r²SCAN, with Löwdin's projections of the states", "program": "our DFT code", "known_error": "In our tests on 61 crystals, our DFT code and VASP agreed within 0.05 eV on a centre and 1 point on a share nine times in ten, but another choice of orbitals often changes a share by 10 to 60% of itself, and typically moves a centre by 0.1 eV, or by 0.3 for an early metal's d and 0.7 for a metal's p."}, "notes": ["Our DFT code projects the states on free atoms' orbitals, made orthogonal by Löwdin's method, and our own script averages over energy, so counts and shares are approximate.", "A shell's centre is the mean energy of the middle 80% of its filled states, over all its element's atoms, and its marks are the means around their 10% and 90% points. Its count includes its share of the bonds, so a formally empty shell has one too.", "Energies are from the Fermi level, and states are counted down to −17 eV. A shell may have gaps between its marks, so its centre is a mean and needn't be a level. Weight in a distant band can pull a mark far out, and the centre too.", "Densities of states are of both spins, and are converged to about 5%, except beside narrow peaks and in dips. Those at the Fermi level are averaged over about 0.1 eV, so beside a steep edge they take in its tail.", "The rest of the states lies in shells that aren't named, such as most elements' outer s, or in no orbital, as between the atoms. Most metals' empty p shells aren't projected on, so their neighbours' counts and shares take in part of that weight."], "structure": {"cell": {"a": 3.271, "b": 10.303, "c": 8.122}, "sites": [["Ti", "4c", 0, 0.0543, 0.25], ["Ti", "8f", 0, 0.3709, 0.0522], ["C", "4a", 0, 0, 0], ["As", "4c", 0, 0.747, 0.25]], "relaxed_in": "r²SCAN", "starting_structure": "a calculated one from the Alexandria database"}, "values": {"filled_shells": {"Ti 3d": {"electrons_per_atom": 2.9, "centre_eV": -2.17, "lower_mark_eV": -6.3, "upper_mark_eV": -0.4}, "C 2p": {"electrons_per_atom": 3.4, "centre_eV": -3.47, "lower_mark_eV": -5.1, "upper_mark_eV": -2.4}, "As 4s": {"electrons_per_atom": 1.5, "centre_eV": -11.98, "lower_mark_eV": -12.8, "upper_mark_eV": -9.6}, "As 4p": {"electrons_per_atom": 3.9, "centre_eV": -4.12, "lower_mark_eV": -5.7, "upper_mark_eV": -2.1}}, "states_at_the_fermi_level_per_eV_per_atom": 0.46, "mean_states_per_eV_per_atom_in_ranges_from_the_fermi_level": {"−1.5 to 0 eV": 0.68, "−0.3 to 0 eV": 0.56, "0 to 0.3 eV": 0.37, "0 to 1.5 eV": 0.6}, "shares_at_the_fermi_level_percent": {"Ti 3d": 90, "C 2p": 2, "As 4p": 2, "the rest": 5}, "states_at_the_fermi_level_per_eV_per_atom_of_its_element": {"Ti 3d": 0.7, "C 2p": 0.053, "As 4s": 0.007, "As 4p": 0.05}}, "ground_state": {"method": "r²SCAN", "program": "our DFT code", "energy_above_hull_meV_per_atom": 0, "magnetic_order": "none"}, "notes_on_the_results": {"notes": ["Within 1.5 eV of the Fermi level the density of states, per eV and atom and averaged over about 0.1 eV, is highest (1.12) at the upper end of that range. Within 1.5 eV of the Fermi level it is lowest (0.30) at the lower end of that range."]}, "run_times": {"this_property": ["Our DFT code, r²SCAN single point with density of states (10 atoms, 605 k-points, 3,528-point k-mesh for the density of states): 31 s on 16 vCPUs (AMD EPYC)."]}}